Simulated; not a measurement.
{"formula": "BeTe", "space_group": "F-43m", "property": "relaxed structure and ground state", "method": {"name": "r²SCAN+D3", "program": "dft", "in_general": "The crystal is relaxed with density functional theory in a plane-wave PAW code, using r²SCAN+D3, with spin. That is r²SCAN, a meta-GGA functional, with the D3(BJ) correction for dispersion forces. DFT starts from a learned potential's guess (PET-MAD or PET-OMat) where that lies near the starting structure, and from the starting structure too where the guess goes far. A few collinear magnetic orders are tried wherever a moment survives, and the relaxation keeps the starting symmetry unless such an order lowers it. All this is at 0 K, for perfectly ordered crystals, without zero-point energy, spin–orbit coupling or a Hubbard U. D3 adds an attraction between pairs of atoms, whose strength goes by their elements and their numbers of neighbours. It is used with Becke–Johnson damping and without its three-body term. D4 has one, but its pair terms differ too, since they depend on charges and have other fitted numbers. In the binding between layers, chains or molecules, that difference outweighed the triples in about half of 38 crystals that we compared. For some elements the pairs' strength can change abruptly with the number of neighbours, which put steps of up to 75 meV per atom in the energies of their measured crystals as we scaled the cells. Such steps turned up with Cr, Mn, Fe, Co, Ni, Ge, Mo, Tc, Ru, Pd, In, Sn, W, Re, Tl and Pb, though seldom with some of them.", "caveats": ["Spin–orbit coupling, which is left out, may narrow this gap. In our tests on 257 tellurides, pooled over methods from PBE and r²SCAN to hybrids and G₀W₀, it took 0.2 eV off the gap in the median, and up to 0.6."]}, "structure": {"cell": {"a": 5.623}, "sites": [["Be", "4a", 0, 0, 0], ["Te", "4c", 0.25, 0.25, 0.25]], "relaxed_in": "r²SCAN+D3", "starting_structure": "a calculated one from the Materials Project", "before_relaxation": {"space_group": "F-43m", "cell": {"a": 5.663}, "sites": [["Be", "4a", 0, 0, 0], ["Te", "4c", 0.25, 0.25, 0.25]]}}, "values": {"volume_Å3_per_atom": 22.23, "density_g_per_cm3": 5.1, "formation_energy_eV_per_atom": -0.442, "band_gap_eV": 2.33, "least_direct_gap_eV": 4.02, "magnetic_order": "none"}, "notes_on_the_results": {"notes": ["Relaxed BeTe: space group F-43m, 2 atoms in the primitive cell, 22.23 Å³ per atom, 5.10 g/cm³", "Neighbours: Be has 4 Te at 2.43 Å [BeTe₄ tetrahedron]. Te has 4 Be at 2.43 Å. The shortest Be–Be distance is 3.98 Å.", "Formation energy: −0.442 eV per atom, from hcp Be (space group P6_3/mmc) and trigonal Te (space group P3_121).", "Magnetism: no moments survive from a start with parallel spins.", "Band gap (r²SCAN+D3): 2.33 eV, indirect, from Γ to X. The least direct gap is 4.02 eV, at Γ. Spin–orbit coupling, which is left out, may narrow this gap. In our tests on 257 tellurides, pooled over methods from PBE and r²SCAN to hybrids and G₀W₀, it took 0.2 eV off the gap in the median, and up to 0.6."]}, "run_times": {"this_calculation": ["r²SCAN+D3 single point, 2 runs (2 atoms): 2 s (1,024 k-points) and 4 s (6×6×6 k-mesh, spin-polarised) on 4 vCPUs (Intel Xeon).", "r²SCAN+D3 relaxation (2 atoms, 6×6×6 k-mesh, 4 steps): 3 s on 4 vCPUs (Intel Xeon).", "r²SCAN+D3 single point with band energies, 2 runs (2 atoms, 6×6×6 k-mesh): 1 s (bands at 11 k-points) and 2 s (bands at 68 k-points) on 4 vCPUs (Intel Xeon).", "s-dftd3, D3 dispersion energies at several volumes (2 atoms): 2 s on 4 vCPUs (AMD EPYC).", "Together these used 56 vCPU-seconds."]}}